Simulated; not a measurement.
{"formula": "Y3RhSn3", "space_group": "C2/m", "property": "electric field gradients and quadrupole couplings", "method": {"name": "r²SCAN", "program": "dft", "known_error": "In our tests on 74 crystals, 83 quadrupole couplings of various elements lay typically 10% from the measured ones, and within 25% four times in five, though small ones can be far off."}, "notes": ["The gradients are for atoms at rest. Vzz is the tensor's principal value of largest size. A site's number counts its element's sites in the structure's order.", "Spin–orbit coupling is left out, which can move the gradients at and beside Sn. In our tests it moved some heavy elements' by next to nothing, and Bi's in Bi₂Se₃ by over half."], "values": {"sites": {"Y1": {"Vzz_1e21_V_per_m2": -3.68, "asymmetry": 0.65}, "Y2": {"Vzz_1e21_V_per_m2": 2.01, "asymmetry": 0.22}, "Y3": {"Vzz_1e21_V_per_m2": 1.59, "asymmetry": 0.25}, "Rh": {"Vzz_1e21_V_per_m2": 6.08, "asymmetry": 0.54, "Vzz_axis": "towards a neighbouring Sn"}, "Sn1": {"Vzz_1e21_V_per_m2": 16.3, "asymmetry": 0.63}, "Sn2": {"Vzz_1e21_V_per_m2": -11.9, "asymmetry": 0.09}, "Sn3": {"Vzz_1e21_V_per_m2": 14.5, "asymmetry": 0.07}}}, "structure": {"cell": {"a": 11.123, "b": 4.479, "c": 14.891, "beta": 109.22}, "sites": [["Y", "4i", 0.0235, 0, 0.3812], ["Y", "4i", 0.0985, 0, 0.9218], ["Y", "4i", 0.2373, 0, 0.2389], ["Rh", "4i", 0.2572, 0, 0.6134], ["Sn", "4i", 0.3535, 0, 0.4627], ["Sn", "4i", 0.3722, 0, 0.9234], ["Sn", "4i", 0.4764, 0, 0.7644]], "relaxed_in": "r²SCAN", "starting_structure": "a calculated one from the Alexandria database"}, "ground_state": {"method": "r²SCAN", "program": "dft", "energy_above_hull_meV_per_atom": 13, "magnetic_order": "none"}, "notes_on_the_results": {"notes": ["By Löwdin's projections, Rh's d orbitals hold 8.48 electrons, and dxy + dx²−y² − (dxz + dyz)/2 − dz² is −0.03, with z along the axis of Vzz. These counts move charge from anions to cations, so they compare only between sites with like neighbours, and to about 0.03 electron. A positive imbalance makes Vzz more positive, but uneven p orbitals, which aren't counted, often outweigh it.", "At Y1, Y2, Y3, Sn1, Sn2 and Sn3, a coarser mesh of k-points may change the gradient by up to a quarter, or by 0.04 × 10²¹ V/m² where it is small."]}, "run_times": {"this_property": ["r²SCAN single point with electric field gradients, 2 runs (14 atoms): 15 s (288 k-points) and 25 s (576 k-points) on 16 vCPUs (AMD EPYC).", "r²SCAN single point (14 atoms, 288 k-points): 25 s on 16 vCPUs (AMD EPYC).", "Together these used 17 vCPU-minutes."]}}